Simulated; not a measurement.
{"molecule": "TeH(OtBu)", "what": "The cross section and rate for the ionisation of (tert-butoxo)hydridotellurium by electrons, with its polarisability, in the gas", "formula": "C4H10OTe", "ligands": {"OtBu": "tert-butoxo"}, "about": "Each species is calculated as one molecule in vacuum, in its lowest form found. Molecules are chosen to fill series, and some have never been made.", "series": ["The ions of MH(OtBu), in the gas", "The ions of Te(OtBu)X, in the gas", "The ions of TeHX, in the gas"], "method": {"structure": "The lowest form found of the neutral, a singlet, from starts that the learned potential OrbMol-v2 proposed. It was relaxed in ωB97X-D3(BJ), in PySCF.", "cross_section": "The binary-encounter-Bethe (BEB) model of Kim and Rudd (Phys. Rev. A 50, 3954), a formula with no fitted constant, on the binding and kinetic energies of Hartree–Fock orbitals from PySCF 2.15.1. Those are in def2-TZVP. The level with the largest share (93%) of the orbital that ωB97X-D3(BJ)'s ion lacks is moved to ωB97M-V's vertical ionisation energy, as is any that lies above that, and the others keep Hartree–Fock's energies, which are often too deep. The rates depend strongly on those levels, so they're rougher than the peak. It's the total over all the ions that a collision gives, but leaves out excitation followed by autoionisation. Orbitals of like energies are listed together. Atoms beyond Ne have that basis uncontracted, and SBKJC core potentials, after Huo and Kim (Chem. Phys. Lett. 319, 576). Ionisation from those cores is left out.", "on_G₀W₀'s_levels": "The same sum, on ωB97X-D3(BJ)'s orbitals in that basis, with their binding energies from PySCF's G₀W₀ (density-fitted, by analytic continuation), and with no level moved. Each estimates a band of the photoelectron spectrum, without spin–orbit coupling, though beyond about 20 eV a real band often breaks up into satellites. Levels that DFT puts deeper than 40 eV only keep DFT's energies, and are marked so. A level's make-up is Löwdin's, in the free atoms' orbitals.", "dipole_and_polarisability": "ωB97M-V without its VV10 term, in PySCF, with all electrons in x2c-TZVPPall and diffuse functions. The polarisability is the electronic part alone, from the dipole in small static fields."}, "checks_against_measurements": ["On 13 measured peak cross sections of main-group molecules (etchants, CO2 and halides of Si, Ga, Ge and Sn), BEB on Hartree–Fock's levels is off by a mean of 1.54 Å² (20.6%), and it misses the limits that were set beforehand (20% in values, 50% in their differences, and 85% of those with the right sign). Its mean signed error is -9.8%, and its largest is 3.71 Å². Its differences between related molecules are 38% off, and 10 of the 11 that are clearly not zero have the right sign. On those 13, BEB on G₀W₀'s levels is off by 22.7%, and misses the limits too. On 7 more (alcohols, oxides of nitrogen and C2H2), which are too few to judge, the two are off by 12.5% and 20.6%, or 16.1% and 19.5% with a rough value for SiMe4.", "The rates, and the cross sections away from the peak, aren't checked.", "On 240 measured photoelectron bands up to 20 eV, of 50 small closed-shell molecules with no metal (matched in order), G₀W₀ is off by a mean of 0.24 eV (1.6%) and at most 1.0 eV, which passes the limit of 3% that was set beforehand. On 58 measured first bands of closed shells, many with heavy atoms, G₀W₀ is off by a mean of 0.15 eV (1.3%) and at most 0.5 eV, which passes the limit of 3% that was set beforehand. Radicals' aren't checked.", "On 16 measured polarisabilities (of hydrides, halides, three metallocenes and OsO4), ωB97M-V is off by a mean of 0.31 Å³ (3.6%), which passes the limit of 6% that was set beforehand, as do its trends. It had no case like this one, so this counts as unchecked."], "vertical_ionisation_energy_eV": {"ωB97M-V": 8.3, "PBE0-D3(BJ)": 8.2, "r²SCAN-D4": 8.11, "B2GP-PLYP-D3(BJ)": 8.21, "CCSD(T)": 8.3}, "Hartree–Fock_orbitals_[binding_eV,kinetic_eV,electrons]": [[8.3, 15.5, 2, "moved to the ionisation energy"], [11.2, 36.9, 2], [12.0, 44.6, 2], [12.8, 28.3, 2], [13.8, 37.0, 4], [14.0, 29.4, 2], [14.2, 35.0, 2], [15.2, 29.1, 4], [16.8, 28.5, 2], [17.1, 31.9, 4], [19.9, 36.6, 2], [22.5, 22.2, 2], [25.5, 34.6, 4], [28.9, 40.0, 2], [36.2, 66.2, 2], [305.7, 435.9, 8], [559.3, 794.5, 2]], "BEB_cross_section_Å²": {"10 eV": 0.534, "12 eV": 1.19, "15 eV": 2.76, "20 eV": 6.42, "30 eV": 11.8, "50 eV": 16.1, "70 eV": 16.9, "100 eV": 16.4, "200 eV": 12.9, "500 eV": 7.48, "1000 eV": 4.52}, "its_peak": {"eV": 72, "Å²": 16.9}, "BEB_rate_coefficient_for_Maxwellian_electrons_m³_per_s": {"kT = 2 eV": {"value": 6.7e-16, "with_the_methods'_highest_and_lowest_ionisation_energies": [6.7e-16, 7.4e-16]}, "kT = 3 eV": {"value": 4.3e-15, "with_the_methods'_highest_and_lowest_ionisation_energies": [4.3e-15, 4.6e-15]}, "kT = 5 eV": {"value": 2.5e-14, "with_the_methods'_highest_and_lowest_ionisation_energies": [2.5e-14, 2.6e-14]}, "kT = 10 eV": {"value": 1.2e-13, "with_the_methods'_highest_and_lowest_ionisation_energies": [1.2e-13, 1.2e-13]}}, "on_G₀W₀'s_levels": {"G₀W₀_levels_[binding_eV,kinetic_eV,electrons,make-up]": [[8.2, 17.6, 2, "90% Te 5p"], [10.1, 49.5, 2, "55% O 2p"], [11.0, 44.7, 2, "36% C 2p, 35% O 2p"], [12.1, 26.7, 2, "41% C 2p, 26% H 1s"], [12.7, 36.5, 4, "42% C 2p, 28% H 1s"], [13.3, 29.4, 2, "56% C 2p, 40% H 1s"], [13.4, 34.6, 2, "42% C 2p, 31% H 1s"], [14.2, 28.5, 4, "50% C 2p, 31% H 1s"], [15.5, 29.6, 4, "60% C 2p, 22% H 1s"], [16.0, 32.1, 2, "50% C 2p, 20% H 1s"], [17.9, 39.4, 2, "26% C 2p, 23% H 1s"], [20.2, 21.9, 2, "55% Te 5s"], [22.5, 35.1, 4, "46% C 2s, 31% H 1s"], [25.0, 40.9, 2, "52% C 2s"], [30.4, 65.2, 2, "61% O 2s"], [279.7, 435.5, 8, "99% C 1s", "DFT's"], [522.9, 793.9, 2, "100% O 1s", "DFT's"]], "BEB_cross_section_Å²": {"10 eV": 0.548, "12 eV": 1.38, "15 eV": 3.49, "20 eV": 7.79, "30 eV": 13.8, "50 eV": 18.3, "70 eV": 19.1, "100 eV": 18.3, "200 eV": 14.3, "500 eV": 8.25, "1000 eV": 4.97}, "its_peak": {"eV": 70, "Å²": 19.1}, "BEB_rate_coefficient_for_Maxwellian_electrons_m³_per_s": {"kT = 2 eV": 7.9e-16, "kT = 3 eV": 5.2e-15, "kT = 5 eV": 3e-14, "kT = 10 eV": 1.4e-13}, "agreement": "Its first level, at 8.20 eV, is 1% below ωB97M-V's vertical ionisation energy. Its peak is 13% above that on Hartree–Fock's levels, and its rate at kT = 3 eV is 20% above theirs."}, "in_ωB97M-V": {"dipole_moment_D": 1.37, "mean_polarisability_Å³": 14.2}, "atoms_in_ωB97X-D3(BJ)_Å": "Te 0.000 0.000 0.000; H -0.322 -1.001 -1.286; C -1.798 1.713 -2.305; C -1.970 2.062 -0.828; C -3.425 2.424 -0.527; C -1.038 3.201 -0.416; O -1.732 0.895 -0.002; H -2.072 2.570 -2.939; H -2.441 0.860 -2.574; H -0.752 1.449 -2.530; H -4.089 1.589 -0.798; H -3.729 3.316 -1.097; H -3.550 2.630 0.546; H -1.268 4.115 -0.986; H 0.014 2.939 -0.610; H -1.155 3.420 0.656", "run_times": ["ωB97X-D3(BJ) relaxations of a neutral species, with its vibrations, and its single points in four functionals and with spin–orbit coupling, and its ions at that structure, its Hartree–Fock orbitals and its dipole in small fields, in PySCF (16 atoms): 590 s on 8 vCPUs (AMD EPYC).", "ωB97X-D3(BJ) single points of a neutral and its cation, with the neutral's Hartree–Fock orbitals and G0W0 levels, in PySCF (16 atoms): 61 s on 8 vCPUs (AMD EPYC)."]}